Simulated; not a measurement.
{"formula": "Rb4BiPu3Se8", "space_group": "R-3m", "property": "electric field gradients and quadrupole couplings", "method": {"name": "r²SCAN+rVV10", "program": "dft", "known_error": "In our tests on 74 crystals, none a known magnet or with a U, 83 quadrupole couplings lay typically 10% from the measured ones, but small ones can be far off, and in four salts with nearly degenerate d orbitals Fe's Mössbauer splittings were mostly 1.6 to 3 times too large."}, "notes": ["The gradients are for atoms at rest. Vzz is the tensor's principal value of largest size. A coupling is the size of eQVzz/h, for the isotope's tabulated quadrupole moment Q (Stone, IAEA, INDC(NDS)-0833, 2021, and for Bi arXiv:2503.19488). A site's number counts its element's sites in the structure's order. The gradients are calculated with harder PAW data than usual, which can change the gradients at elements other than Bi by about a tenth.", "Spin–orbit coupling is left out, which can move the gradients at and beside Bi and Pu. In our tests it moved some heavy elements' by next to nothing, and Bi's in Bi₂Se₃ by over half.", "The gradients are those of the magnetic state, whose order, uneven filling of the orbitals or slight distortion can give a site a gradient or an asymmetry that the structure's symmetry forbids. Where it makes a site's atoms differ, the largest is given. An NQR line leaves out the hyperfine field of that order, which would split it.", "The remaining notes are on the crystal's structure and ground state.", "A partly filled 5f shell has several states in r²SCAN, and a calculation can end in one that is up to 0.1 eV per atom above the lowest, with another gap and another ranking of the magnetic orders.", "r²SCAN puts the filled 5f levels of plutonium too high and the empty ones too low, so the real gap may be much wider than r²SCAN's.", "With spin–orbit coupling a gap in r²SCAN+rVV10 is usually too narrow, so it needn't be nearer the real one than the gap without.", "r²SCAN+rVV10 can choose the wrong magnetic order, or give one to a crystal that really has none."], "caution": "The crystal's structure or ground state is in some doubt; see the notes after the results.", "structure": {"cell": {"a": 8.634, "c": 23.578}, "sites": [["Rb", "3a", 0, 0, 0], ["Rb", "9e", 0.5, 0, 0], ["Bi", "3b", 0, 0, 0.5], ["Pu", "9d", 0.5, 0, 0.5], ["Se", "6c", 0, 0, 0.2332], ["Se", "18h", 0.1655, 0.8345, 0.0997]], "relaxed_in": "r²SCAN+rVV10", "starting_structure": "a calculated one from the Alexandria database"}, "values": {"sites": {"Rb1": {"Vzz_1e21_V_per_m2": -4.22, "asymmetry": 0.0, "isotope": "87Rb", "quadrupole_coupling_size_MHz": 13.6, "highest_NQR_line_MHz": 6.81}, "Rb2": {"Vzz_1e21_V_per_m2": -4.67, "asymmetry": 0.01, "isotope": "87Rb", "quadrupole_coupling_size_MHz": 15.1, "highest_NQR_line_MHz": 7.54}, "Bi": {"Vzz_1e21_V_per_m2": -9.03, "asymmetry": 0.0, "Vzz_axis": "along c", "isotope": "209Bi", "quadrupole_coupling_size_MHz": 92.1, "highest_NQR_line_MHz": 15.3}, "Pu": {"Vzz_1e21_V_per_m2": null}, "Se1": {"Vzz_1e21_V_per_m2": 1.05, "asymmetry": 0.0}, "Se2": {"Vzz_1e21_V_per_m2": 13.3, "asymmetry": 0.01}}}, "ground_state": {"method": "r²SCAN+rVV10", "program": "dft", "energy_above_hull_meV_per_atom": 0, "magnetic_order": "ferromagnetic", "kind_of_order_is_decided_in_this_method": false}, "notes_on_the_results": {"notes": ["In 10²¹ V/m², Vzz comes out as +8.95 (asymmetry 0.18) at Pu. That isn't given as a value, since the f shell may be partly filled, and this calculation can't be relied on for which of its orbitals are filled.", "By Löwdin's projections, Bi's p orbital along the axis of Vzz holds 0.78 electrons, and the two across it 0.71 each on average. These counts move charge from anions to cations, so they compare only between sites with like neighbours, and to about 0.03 electron. In our tests an imbalance of under 0.2 electron followed the gradient poorly.", "The remaining notes are on the crystal's structure and ground state.", "The ground state's moments on plutonium are the spins alone, without the orbital moments that spin–orbit coupling brings. The real moments on plutonium, and their order, may be quite different, or they may vanish.", "The magnetic order is undecided, since the lowest states are too close to rank with confidence."]}, "run_times": {"this_property": ["r²SCAN+rVV10 single point with electric field gradients (16 atoms, 98 k-points, spin-polarised, 800 eV cutoff): 9.9 min on 16 vCPUs (Intel Xeon).", "r²SCAN+rVV10 single point (16 atoms, 98 k-points, spin-polarised): 92 s on 16 vCPUs (Intel Xeon).", "Together these used 3.0 vCPU-hours."]}}